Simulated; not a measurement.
{"formula": "BaTi(PO4)2", "space_group": "C2/m", "property": "lattice thermal conductivity", "of": {"temperature_K": 300}, "method": {"name": "harmonic phonons by finite displacements in r²SCAN", "program": "Our DFT code for the forces and phonopy 4.13 for the interpolation, with our own scripts for the force constants and sums", "known_error": "In our tests of r²SCAN, 11 of 136 crystals with a measured structure had an imaginary mode, and in 7 crystals whose lowest mode was at 20i to 73i cm⁻¹, VASP's lay within 9 cm⁻¹ of it."}, "notes": ["Wavevectors q are in the reciprocal axes of the conventional cell.", "The remaining notes are on the crystal's structure and ground state.", "In a wide-gap oxide of Ti, V, Nb, Ta, Mo or W, the gap in r²SCAN is typically 0 to 15% below the measured edge of absorption, by our tests."], "values": {"conductivity_W_per_m_K": null}, "structure": {"cell": {"a": 8.294, "b": 5.205, "c": 7.739, "beta": 94.32}, "sites": [["Ba", "2a", 0, 0, 0], ["Ti", "2c", 0, 0, 0.5], ["P", "4i", 0.3655, 0, 0.7081], ["O", "4i", 0.2233, 0, 0.5696], ["O", "4i", 0.3158, 0, 0.8922], ["O", "8j", 0.03, 0.2591, 0.3204]], "relaxed_in": "r²SCAN", "starting_structure": "a calculated one from the Materials Project"}, "ground_state": {"method": "r²SCAN", "program": "our DFT code", "energy_above_hull_meV_per_atom": 0, "magnetic_order": "none"}, "notes_on_the_results": {"notes": ["No conductivity was calculated, since the Boltzmann equation needs every phonon to be real.", "There are imaginary modes at 1 of the 6 wavevectors that were calculated. The lowest calculated mode is 17i cm⁻¹ at q = (1, 0, 1/2). It has 65% of its kinetic energy on Ba and 34% on O, and moves the atoms mostly along b. So the crystal would probably distort at 0 K, unless zero-point motion prevents it. Heat can make such a structure stable, which harmonic phonons can't show."]}, "run_times": {"this_property": ["Our DFT code, r²SCAN single point, 27 runs (12 atoms, 128 k-points): 15 to 41 s each on 4 vCPUs, summing to 13 min.", "Our DFT code, r²SCAN single point, 74 runs (24 atoms, 64 k-points): 12 to 22 s each on 16 vCPUs (AMD EPYC), summing to 21 min.", "Our DFT code, r²SCAN DFPT permittivity and Born charges with their ground state (12 atoms, 63 k-points, further k-points of its own for the field's response): 11 s on 16 vCPUs (AMD EPYC).", "phonopy, phonon spectrum and thermal properties from given force constants (12 atoms): 4 s on 4 vCPUs (AMD EPYC).", "phonopy, phonon density of states from given force constants (12 atoms): 3 s on 4 vCPUs (AMD EPYC).", "Together these used 6.4 vCPU-hours."]}}